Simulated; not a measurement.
{"formula": "BaNiCuGe2", "space_group": "I-4m2", "property": "relaxed structure and formation energy", "method": {"name": "r²SCAN", "program": "dft", "known_error": "On alloys and other crystals with few anions or none in our tests, it missed measured formation enthalpies by 0.05 eV per atom and volumes by 1.5% on average. Its competing phases and elements may have used any of our builds. Put on one zero, their energies agreed within 0.13 meV per atom in nine of ten, but about one magnetic run in fifty ended in another state."}, "notes": ["A learned potential took the relaxation's first steps, and DFT finished it. No distortion of lower symmetry was looked for, except any that an order of spins or orbitals brings, so the crystal may be unstable against one.", "The hull is built from a list of measured and predicted phases of these elements, in the same method. Most of those were relaxed by a learned potential and then loosely by DFT, which in a few left the potential's cell as it was.", "In our tests the cohesive energies of 22 transition metals missed by 0.4 eV per atom on average, and a compound carries its elements' errors in proportion.", "The states at the Fermi level are averaged over about 0.1 eV.", "The formation energy is relative to bcc Ba, ferromagnetic fcc Ni, fcc Cu and diamond Ge.", "Our list of phases has no other structure of this formula, so none was compared."], "structure": {"cell": {"a": 4.223, "c": 11.564}, "sites": [["Ba", "2a", 0, 0, 0], ["Ni", "2c", 0, 0.5, 0.25], ["Cu", "2d", 0, 0.5, 0.75], ["Ge", "4e", 0, 0, 0.345]], "relaxed_in": "r²SCAN", "before_relaxation": {"source": "a calculated one from the Alexandria database", "space_group": "I-4m2", "cell": {"a": 4.291, "c": 11.371}, "sites": [["Ba", "2a", 0, 0, 0], ["Ni", "2c", 0, 0.5, 0.25], ["Cu", "2d", 0, 0.5, 0.75], ["Ge", "4e", 0, 0, 0.3482]]}}, "values": {"formation_energy_eV_per_atom": -0.389, "energy_above_hull_meV_per_atom": 62, "cohesive_energy_eV_per_atom": 4.06, "band_gap_eV": 0.0, "states_at_fermi_level_per_eV_per_atom": 0.56, "unenhanced_sommerfeld_coefficient_mJ_per_K2_per_mol_of_atoms": 1.33, "density_g_per_cm3": 6.52, "volume_Å3_per_atom": 20.62, "magnetic_order": "none", "dimensions_of_bonding": 3, "is_polar": false, "nearest_neighbours_Å": {"Cu–Ge": 2.38, "Ni–Ge": 2.38, "Ba–Ge": 3.48}, "neighbours": {"Ba": "8 Ge at 3.48 Å, 4 Ni at 3.58 Å, 4 Cu at 3.58 Å and 4 Ba at 4.22 Å [2 more Ge at 3.99 Å]", "Ni": "4 Ge at 2.38 Å, 4 Cu at 2.99 Å and 4 Ba at 3.58 Å", "Cu": "4 Ge at 2.38 Å, 4 Ni at 2.99 Å and 4 Ba at 3.58 Å", "Ge": "2 Ni at 2.38 Å, 2 Cu at 2.38 Å and 4 Ba at 3.48 Å [1 more Ba at 3.99 Å]"}, "shortest_distances_of_other_pairs_Å": {"Ge–Ge": 3.58}, "lowest_mixture_of_other_formulas": [{"formula": "BaNi2Ge2", "space_group": "Cmcm", "share_of_atoms": 0.5, "formation_energy_eV_per_atom": -0.522, "structure_is_by_analogy": true}, {"formula": "BaGe2", "space_group": "Pnma", "share_of_atoms": 0.3, "formation_energy_eV_per_atom": -0.631, "structure_is_from": "the Materials Project"}, {"formula": "Cu", "share_of_atoms": 0.2}], "energy_above_that_mixture_meV_per_atom": 62}, "notes_on_the_results": {"notes": ["No lower state came from starting with parallel or opposed spins."]}, "run_times": {"relaxation_and_ground_state": ["The learned potential PET-OMat, first guess at the structure, which DFT may not use (5 atoms): 10 s on 4 vCPUs (AMD EPYC).", "r²SCAN single point, 8 runs: from 10 s (5 atoms, 288 k-points, light settings) to 39 s (10 atoms, 144 k-points, spin-polarised, light settings) on 4 vCPUs (AMD EPYC), summing to 2.5 min.", "r²SCAN single point (10 atoms, 144 k-points, spin-polarised, light settings): 12 s on 16 vCPUs (AMD EPYC).", "r²SCAN relaxation, 2 runs (5 atoms): 24 s (864 k-points, 5 steps) and 25 s (400 k-points, 6 steps) on 4 vCPUs (AMD EPYC).", "r²SCAN single point with band energies (5 atoms, 512 k-points, bands at 187 k-points): 25 s on 4 vCPUs (AMD EPYC).", "Together these used 19 vCPU-minutes."]}}